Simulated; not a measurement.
{"formula": "EuIrSn2", "space_group": "Cmcm", "property": "magnetic moments under pressure", "method": {"name": "r²SCAN, from cells of slightly less and more volume with the shape and atoms relaxed, at 0 K", "program": "dft", "known_error": "In our tests of r²SCAN on three strongly magnetic metals, the net moment's fall with pressure was within 12% of the measured one in two of them, but three times too small in YFe₂, and in 29 crystals whose d ln m/d ln V was 1 or more, another meta-GGA found no magnetic order in half, and typically differed by a factor of two in the rest."}, "notes": ["The values leave out spin–orbit coupling.", "The remaining notes are on the crystal's structure and ground state.", "r²SCAN puts Eu's filled 4f levels too high, which narrows the gap of a compound of divalent Eu or closes it, and its volume can be 5% too small.", "r²SCAN can choose the wrong magnetic order in a metal."], "caution": "The crystal's structure or ground state is in some doubt; see the notes after the results.", "structure": {"cell": {"a": 4.382, "b": 11.238, "c": 7.523}, "sites": [["Eu", "4c", 0, 0.065, 0.25], ["Ir", "4c", 0, 0.7884, 0.25], ["Sn", "8f", 0, 0.3513, 0.0481]], "relaxed_in": "r²SCAN", "starting_structure": "a calculated one from the Materials Project"}, "values": {"log_moment_slope_with_log_volume": 0.03, "hydrostatic_bulk_modulus_GPa": 73.2}, "ground_state": {"method": "r²SCAN", "program": "dft", "energy_above_hull_meV_per_atom": 0, "magnetic_order": "antiferromagnetic", "kind_of_order_is_decided_in_this_method": false}, "notes_on_the_results": {"notes": ["With 2% less and more volume (steps of 0.02 in ln V), and the shape and atoms relaxed, in the same magnetic order, the pressure changes by +1.56 and −1.37 GPa, which is a bulk modulus of 73.2 GPa. Each 1% of volume changes a by 0.11%, b by 0.55% and c by 0.34%.", "The integral of the spin density's size, which is 1.78 μB per atom, changes by −0.06% when squeezed and by +0.05% when stretched, so d ln m/d ln V is 0.03.", "The remaining notes are on the crystal's structure and ground state.", "The magnetic order is undecided, since the lowest states are too close to rank with confidence.", "Spin–orbit coupling takes the ground state's density of states at the Fermi level from 0.54 to 0.75 per eV per atom. So large a change may come from a sharp peak, and is then unreliable."]}, "run_times": {"this_property": ["r²SCAN relaxation in a fixed cell, 8 runs (16 atoms, 240 k-points, spin-polarised): from 32 s (1 step) to 98 s (5 steps) on 16 vCPUs (AMD EPYC), summing to 7.8 min."]}}